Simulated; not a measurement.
{"formula": "RuSe2", "space_group": "C2/m", "property": "Bader charges", "method": {"name": "r²SCAN+rVV10, with Bader's analysis of the density", "program": "our DFT code", "known_error": "In our tests on over 100 crystals, our DFT code's and VASP's mean charges of an element differed by 0.01 e in the median, and by about 0.3 e at most, in perchlorates, where our DFT code's match a calculation with all the electrons."}, "notes": ["Sites are numbered by element in the order of the structure's list, and are given only where an element's atoms differ by 0.05 e or more.", "A Bader charge is not an oxidation state: in a salt it's usually smaller, and in an alloy it also counts how the atoms share the space.", "Our own script averages the atoms' charges, and gives any maximum of the density on a bond between two like atoms of a non-metal or metalloid to those atoms."], "caution": "The crystal's structure or ground state is in some doubt; see the notes after the results.", "values": {"mean_charges_e": {"Ru": 0.48, "Se": -0.24}, "charges_of_unlike_sites_e": {"Se1": -0.27, "Se2": -0.21}, "mean_basin_volumes_Å3": {"Ru": 14.1, "Se": 23.8}}, "structure": {"cell": {"a": 12.323, "b": 3.567, "c": 5.738, "beta": 101.46}, "sites": [["Ru", "4i", 0.2487, 0, 0.3018], ["Se", "4i", 0.147, 0, 0.8657], ["Se", "4i", 0.3864, 0, 0.6536]], "relaxed_in": "r²SCAN+rVV10", "starting_structure": "a calculated one from the Alexandria database"}, "ground_state": {"method": "r²SCAN+rVV10", "program": "our DFT code", "energy_above_hull_meV_per_atom": 139, "magnetic_order": "none"}, "notes_on_the_results": {"notes": ["The remaining notes are on the crystal's structure and ground state.", "The crystal lies 139 meV per atom above another structure of this formula, a measured one (COD 9014395) in space group Pa-3.", "In r²SCAN+rVV10, a gap as narrow as this crystal's is often half the real one, or less."]}, "run_times": {"this_property": ["Our DFT code, r²SCAN+rVV10 single point with Bader charges (6 atoms, 360 k-points): 24 s on 4 vCPUs (Intel Xeon)."]}}